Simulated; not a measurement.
{"formula": "La2YAl", "space_group": "P4/mmm", "property": "relaxed structure and formation energy", "method": {"name": "r²SCAN", "program": "dft", "known_error": "On alloys and other crystals with few anions or none in our tests, it missed measured formation enthalpies by 0.05 eV per atom and volumes by 1.5% on average. Its competing phases and elements may have used any of our builds. Put on one zero, their energies agreed within 0.13 meV per atom in nine of ten, but about one magnetic run in fifty ended in another state."}, "notes": ["A learned potential took the relaxation's first steps, and DFT finished it. No distortion of lower symmetry was looked for, except any that an order of spins or orbitals brings, so the crystal may be unstable against one.", "The hull is built from a list of measured and predicted phases of these elements, in the same method. Most of those were relaxed by a learned potential and then loosely by DFT, which in a few left the potential's cell as it was.", "In our tests the cohesive energies of 22 transition metals missed by 0.4 eV per atom on average, and a compound carries its elements' errors in proportion.", "The states at the Fermi level are averaged over about 0.1 eV.", "The formation energy is relative to double hcp La, hcp Y (ferromagnetic in r²SCAN, unlike the real metal; the moments lower that metal by about 40 meV per Y atom) and fcc Al.", "Our list of phases has no other structure of this formula, so none was compared."], "structure": {"cell": {"a": 4.831, "c": 5.106}, "sites": [["La", "2e", 0, 0.5, 0.5], ["Y", "1a", 0, 0, 0], ["Al", "1c", 0.5, 0.5, 0]], "relaxed_in": "r²SCAN", "before_relaxation": {"source": "a calculated one from the Alexandria database", "space_group": "P4/mmm", "cell": {"a": 4.845, "c": 5.051}, "sites": [["La", "2e", 0, 0.5, 0.5], ["Y", "1a", 0, 0, 0], ["Al", "1c", 0.5, 0.5, 0]]}}, "values": {"formation_energy_eV_per_atom": -0.195, "energy_above_hull_meV_per_atom": 62, "cohesive_energy_eV_per_atom": 4.09, "band_gap_eV": 0.0, "states_at_fermi_level_per_eV_per_atom": 0.98, "unenhanced_sommerfeld_coefficient_mJ_per_K2_per_mol_of_atoms": 2.32, "density_g_per_cm3": 5.49, "volume_Å3_per_atom": 29.79, "magnetic_order": "none", "dimensions_of_bonding": 3, "is_polar": false, "nearest_neighbours_Å": {"La–La": 3.42, "Y–Al": 3.42}, "neighbours": {"La": "4 La at 3.42 Å, 4 Y at 3.51 Å and 4 Al at 3.51 Å [cuboctahedron]", "Y": "4 Al at 3.42 Å and 8 La at 3.51 Å [cuboctahedron]", "Al": "4 Y at 3.42 Å and 8 La at 3.51 Å [cuboctahedron]"}, "lowest_mixture_of_other_formulas": [{"formula": "La3Al", "space_group": "P6_3/mmc", "share_of_atoms": 0.667, "formation_energy_eV_per_atom": -0.259, "structure_is_from": "the Materials Project"}, {"formula": "Y2Al", "space_group": "Pnma", "share_of_atoms": 0.25, "formation_energy_eV_per_atom": -0.336, "structure_is_from": "the Materials Project"}, {"formula": "Y", "share_of_atoms": 0.083}], "energy_above_that_mixture_meV_per_atom": 62}, "notes_on_the_results": {"notes": ["No lower state came from starting with parallel or opposed spins."]}, "run_times": {"relaxation_and_ground_state": ["The learned potential PET-MAD, first guess at the structure, which DFT may not use (4 atoms): 16 s on 4 vCPUs (Intel Xeon).", "r²SCAN single point, 15 runs: from 7 s (4 atoms, 250 k-points, light settings) to 29 s (8 atoms, 128 k-points, spin-polarised, light settings) on 4 vCPUs (Intel Xeon), summing to 3.3 min.", "r²SCAN relaxation (4 atoms, 320 k-points, 6 steps): 15 s on 4 vCPUs (Intel Xeon).", "r²SCAN relaxation (4 atoms, 1,764 k-points, 5 steps): 5 s on 16 vCPUs (AMD EPYC).", "r²SCAN single point with band energies (4 atoms, 360 k-points, bands at 186 k-points): 9 s on 4 vCPUs (Intel Xeon).", "Together these used 17 vCPU-minutes."]}}